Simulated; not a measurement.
{"formula": "Y2V4Zn3N3", "space_group": "C2/c", "property": "orbital make-up of the electronic states", "method": {"name": "r²SCAN, with Löwdin's projections of the states", "program": "our DFT code", "known_error": "In our tests on 61 crystals, our DFT code and VASP agreed within 0.05 eV on a centre and 1 point on a share nine times in ten, but another choice of orbitals often changes a share by 10 to 60% of itself, and typically moves a centre by 0.1 eV, or by 0.3 for an early metal's d and 0.7 for a metal's p."}, "notes": ["Our DFT code projects the states on free atoms' orbitals, made orthogonal by Löwdin's method, and our own script averages over energy, so counts and shares are approximate.", "A shell's centre is the mean energy of the middle 80% of its filled states, over all its element's atoms, and its marks are the means around their 10% and 90% points. Its count includes its share of the bonds, so a formally empty shell has one too.", "What a shell has below the lowest energy that is counted, as in the 2s bands of N, O and F, is left out, so its count can be short.", "In our tests against measurement (in arXiv:1505.05245 and arXiv:2007.11150), r²SCAN put the d states of Zn and Cd 1.6 to 3.2 eV too high.", "Energies are from the Fermi level, and states are counted down to −12 eV, or −17 for Zn 3d. A shell may have gaps between its marks, so its centre is a mean and needn't be a level. Weight in a distant band can pull a mark far out, and the centre too.", "Densities of states are of both spins, and are converged to about 5%, except beside narrow peaks and in dips. Those at the Fermi level are averaged over about 0.1 eV, so beside a steep edge they take in its tail.", "The rest of the states lies in shells that aren't named, such as most elements' outer s, or in no orbital, as between the atoms. Most metals' empty p shells aren't projected on, so their neighbours' counts and shares take in part of that weight.", "The d shell of Y is wide enough to take in part of the neighbours' states, so its weight in the filled states and at the Fermi level can be too high."], "caution": "The crystal's structure or ground state is in some doubt; see the notes after the results.", "values": {"filled_shells": {"Y 4d": {"electrons_per_atom": 2.2, "centre_eV": -2.71, "lower_mark_eV": -6.4, "upper_mark_eV": -0.5}, "V 3d": {"electrons_per_atom": 3.8, "centre_eV": -2.18, "lower_mark_eV": -5.8, "upper_mark_eV": -0.4}, "Zn 3d": {"electrons_per_atom": 9.9, "centre_eV": -7.15, "lower_mark_eV": -7.6, "upper_mark_eV": -6.8}, "N 2p": {"electrons_per_atom": 4.1, "centre_eV": -5.44, "lower_mark_eV": -6.6, "upper_mark_eV": -4.1}}, "states_at_the_fermi_level_per_eV_per_atom": 0.37, "mean_states_per_eV_per_atom_in_ranges_from_the_fermi_level": {"−1.5 to 0 eV": 0.66, "−0.3 to 0 eV": 0.45, "0 to 0.3 eV": 0.45, "0 to 1.5 eV": 0.59}, "shares_at_the_fermi_level_percent": {"V 3d": 64, "Y 4d": 17, "N 2p": 5, "Zn 3d": 1, "the rest": 13}, "states_at_the_fermi_level_per_eV_per_atom_of_its_element": {"Y 4d": 0.38, "V 3d": 0.7, "Zn 3d": 0.011, "N 2p": 0.067}}, "structure": {"cell": {"a": 9.232, "b": 5.342, "c": 13.506, "beta": 103.15}, "sites": [["Y", "8f", 0.0412, 0.08, 0.8824], ["V", "8f", 0.107, 0.4105, 0.0701], ["V", "8f", 0.2285, 0.4199, 0.429], ["Zn", "4e", 0, 0.4278, 0.25], ["Zn", "8f", 0.2461, 0.1626, 0.2499], ["N", "4c", 0.25, 0.25, 0], ["N", "8f", 0.0846, 0.2547, 0.5013]], "relaxed_in": "r²SCAN", "starting_structure": "a calculated one from the Open Quantum Materials Database"}, "ground_state": {"method": "r²SCAN", "program": "our DFT code", "energy_above_hull_meV_per_atom": 64, "magnetic_order": "antiferromagnetic"}, "notes_on_the_results": {"notes": ["Within 1.5 eV of the Fermi level the density of states, per eV and atom and averaged over about 0.1 eV, is highest (0.78) at −1.10 eV. It stays above half of that from −2.03 to −0.03 eV, which reaches beyond those 1.5 eV. Within 1.5 eV of the Fermi level it is lowest (0.36) at +0.05 eV.", "The remaining notes are on the crystal's structure and ground state.", "Only some starts reach its moments, and DFT often gives such a metal moments that the real one lacks, so this one's may not be real."]}, "run_times": {"this_property": ["Our DFT code, r²SCAN single point with density of states (48 atoms, 84 k-points, 480-point k-mesh for the density of states, spin-polarised): 14 min on 16 vCPUs (Intel Xeon)."]}}